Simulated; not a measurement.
{"formula": "GaAl3O6", "space_group": "P-1", "property": "lattice thermal conductivity", "of": {"temperature_K": 300}, "method": {"name": "the phonons' Boltzmann equation with three-phonon, four-phonon and isotope scattering, and wave-like tunnelling between branches, on forces from r²SCAN", "program": "The DFT code, phono3py 4.13 and FourPhonon 1.3, with our own scripts for the force constants", "known_error": "In our test of r²SCAN near 300 K on 44 crystals that are bonded in three dimensions, it lay typically 13% above single crystals' measured values and 50% above polycrystals', and one in ten was off by a factor of 2."}, "notes": ["The conductivity is the ordered model's. Scattering by disorder is left out, so the disordered alloy's may be several times lower, above all where it mixes unlike masses.", "The conductivity is a mean over directions, for the perfect lattice as it is at 0 K, whether or not that survives to this temperature.", "The force constants were fitted to the forces in 142 randomly displaced supercells, with Born charges found by perturbation theory with r²SCAN.", "The strongest bonds set the cubic forces' share, which says little of a loosely held atom.", "The carriers' medians are weighted by the heat that each mode carries, and that of the free path needn't be the product of the other two. These medians follow whichever modes still carry the heat, so more scattering can raise them.", "Branches are counted from the lowest at each wavevector.", "The phonons' mesh has 343 wavevectors, and a listed mode's share of the heat is that of all its equivalent wavevectors together. The modes nearest Γ also stand for the longer waves that the mesh misses, so their shares, and those of the lowest frequencies, depend on the mesh.", "Tunnelling between branches is in the conductivity, and is left out of the shares of the heat and of the medians. Tunnelling isn't calculated again for any figure in grains, with one isotope or without four-phonon scattering.", "The grains' walls are taken to scatter every phonon.", "Wavevectors q are in the reciprocal axes of the conventional cell.", "The remaining notes are on the crystal's structure and ground state.", "The gap in r²SCAN is typically 20 to 30% too narrow, by our tests."], "structure": {"cell": {"a": 5.67, "b": 5.864, "c": 6.13, "alpha": 76.17, "beta": 76.28, "gamma": 89.99}, "sites": [["Ga", "2i", 0.2041, 0.2051, 0.181], ["Al", "2i", 0.2035, 0.7043, 0.1822], ["Al", "2i", 0.3173, 0.0799, 0.6822], ["Al", "2i", 0.3179, 0.579, 0.6813], ["O", "2i", 0.1093, 0.3299, 0.6803], ["O", "2i", 0.1165, 0.8329, 0.6678], ["O", "2i", 0.2577, 0.5078, 0.003], ["O", "2i", 0.2586, 0.9907, 0.0034], ["O", "2i", 0.433, 0.6613, 0.3453], ["O", "2i", 0.4389, 0.1643, 0.3518]], "relaxed_in": "r²SCAN", "starting_structure": "an ordered model of a disordered alloy, made by putting other elements into a structure from the Materials Project or the Crystallography Open Database and relaxing it with the learned potential PET-OMat"}, "values": {"conductivity_W_per_m_K": 22, "conductivity_by_axis_W_per_m_K": {"a": 22, "b": 25, "c": 19}, "principal_conductivities_W_per_m_K": [19, 22, 25], "isotopically_pure_conductivity_W_per_m_K": 22, "conductivity_in_100_nm_grains_W_per_m_K": 11, "lattice_thermal_diffusivity_mm2_per_s": 7.8, "isochoric_heat_capacity_MJ_per_m3_K": 2.84, "heat_carriers": {"median_free_path_nm": 98, "median_speed_km_per_s": 4.7, "median_lifetime_ps": 16, "percent_of_heat_capacity_that_carries_half_the_heat": 0.63}, "frequency_below_which_heat_is_carried_cm-1": {"50%": 94, "90%": 286}, "percent_of_heat_by_frequency_cm-1": {"0 to 50": 18, "50 to 100": 38, "100 to 150": 20, "150 to 200": 8, "200 to 250": 4, "250 to 300": 4, "300 to 350": 3, "350 to 400": 2, "over 400": 4}, "percent_of_heat_by_branch": {"1": 26, "2": 31, "3": 21, "4": 4, "5": 2, "6": 1, "7 to 60": 16}, "modes_that_carry_the_most_heat": [{"branch": 3, "at": "q = (1/7, 0, 0)", "equivalent_wavevectors": 2, "frequency_cm-1": 84, "speed_km_per_s": 9.3, "lifetime_ps": 46, "percent_of_heat": 4.3}, {"branch": 1, "at": "q = (0, 0, 1/7)", "equivalent_wavevectors": 2, "frequency_cm-1": 43, "speed_km_per_s": 5.2, "lifetime_ps": 150, "percent_of_heat": 4.0}, {"branch": 2, "at": "q = (1/7, 0, 0)", "equivalent_wavevectors": 2, "frequency_cm-1": 40, "speed_km_per_s": 5.0, "lifetime_ps": 140, "percent_of_heat": 3.9}, {"branch": 2, "at": "q = (0, 0, 1/7)", "equivalent_wavevectors": 2, "frequency_cm-1": 46, "speed_km_per_s": 5.4, "lifetime_ps": 76, "percent_of_heat": 2.2}, {"branch": 3, "at": "q = (1/7, 0, 1/7)", "equivalent_wavevectors": 2, "frequency_cm-1": 92, "speed_km_per_s": 8.2, "lifetime_ps": 30, "percent_of_heat": 2.1}, {"branch": 3, "at": "q = (0, 0, 1/7)", "equivalent_wavevectors": 2, "frequency_cm-1": 64, "speed_km_per_s": 7.6, "lifetime_ps": 35, "percent_of_heat": 2.0}, {"branch": 2, "at": "q = (0, 1/7, 0)", "equivalent_wavevectors": 2, "frequency_cm-1": 46, "speed_km_per_s": 5.6, "lifetime_ps": 61, "percent_of_heat": 2.0}, {"branch": 3, "at": "q = (0, 1/7, 0)", "equivalent_wavevectors": 2, "frequency_cm-1": 80, "speed_km_per_s": 9.3, "lifetime_ps": 20, "percent_of_heat": 1.8}], "heat_capacity_weighted_anharmonic_linewidth_percent_of_frequency": 0.82, "cubic_forces_at_classical_thermal_displacements_percent_of_harmonic": 12, "four_phonon_percent_of_heat_carrying_phonons_scattering": 3, "tunnelling_percent_of_conductivity": 3}, "ground_state": {"method": "r²SCAN", "program": "dft", "energy_above_hull_meV_per_atom": 12, "magnetic_order": "none"}, "notes_on_the_results": {"notes": ["The direction of the lowest principal value lies 17° from c.", "The conductivity would be 3% higher without four-phonon scattering, and 1% lower in the relaxation-time approximation.", "Our own correction for the longest sound waves, which phono3py's mesh samples poorly, gives 17% of the conductivity.", "A separate calculation of its harmonic spectrum, by frozen waves, found no imaginary mode at its own wavevectors."]}, "run_times": {"this_property": ["Drawing of randomly displaced supercells: 3 s on 4 vCPUs (Intel Xeon).", "r²SCAN single point, 94 runs: from 7 s (100 atoms, 4 k-points) to 17 s (100 atoms, 9 k-points) on 16 vCPUs (AMD EPYC), summing to 16 min.", "r²SCAN single point, 52 runs: from 10 s (60 atoms, 4 k-points) to 21 s (80 atoms, 4 k-points) on 4 vCPUs (AMD EPYC), summing to 14 min.", "r²SCAN DFPT permittivity and Born charges with their ground state (20 atoms, 48 k-points, 48-point k-mesh for the density and further k-points of its own for the field's response): 11 s on 16 vCPUs (AMD EPYC).", "phono3py and FourPhonon, phonon Boltzmann transport with three-phonon scattering and randomly sampled four-phonon processes, after a fit of force constants to given forces (20 atoms, 343 three-phonon q-points): 14 min on 16 vCPUs (Intel Xeon).", "Together these used 9.0 vCPU-hours."]}}